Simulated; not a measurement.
{"formula": "FeThBr", "space_group": "P-3m1", "property": "band gap", "method": {"name": "HSE06, without phonons or spin–orbit coupling", "program": "dft", "known_error": "In our tests HSE06 left no gap in two magnets that are measured to have one of about 1 eV or more."}, "notes": ["The calculation keeps the crystal's symmetry, so it could miss a gap that needs orbitals or charges to order, or atoms to pair.", "The remaining notes are on the crystal's structure and ground state.", "Without a U, r²SCAN+rVV10 can turn an insulating oxide or halide with moments into a metal.", "r²SCAN+rVV10 can give a metal moments that are too large, or that the real one lacks, and can choose the wrong order."], "caution": "The crystal's structure or ground state is in some doubt; see the notes after the results.", "structure": {"cell": {"a": 4.093, "c": 10.893}, "sites": [["Fe", "2d", "1/3", "2/3", 0.0166], ["Th", "2c", 0, 0, 0.1717], ["Br", "2d", "1/3", "2/3", 0.6404]], "relaxed_in": "r²SCAN+rVV10", "starting_structure": "a calculated one from the Alexandria database"}, "values": {"band_gap_eV": 0.0}, "ground_state": {"method": "r²SCAN+rVV10", "program": "dft", "energy_above_hull_meV_per_atom": 0, "band_gap_eV": 0.0, "band_gap_with_spin_orbit_eV": 0.0, "magnetic_order": "ferromagnetic", "kind_of_order_is_decided_in_this_method": false}, "notes_on_the_results": {"notes": ["It isn't counted as a half-metal in HSE06: the majority spin has a gap of 0.45 eV, but the Fermi level lies at or beyond its upper edge.", "The remaining notes are on the crystal's structure and ground state.", "The magnetic order is undecided, since the lowest states are too close to rank with confidence."]}, "run_times": {"this_property": ["HSE06 single point with band energies, 2 runs (6 atoms, 144 k-points, bands at 7 k-points, spin-polarised): 73 s to 1.8 min each on 16 vCPUs (Intel Xeon).", "PBEsol+U single point, 4 runs (6 atoms, 36 k-points, spin-polarised): 7 to 22 s each on 4 vCPUs (Intel Xeon), summing to 55 s.", "PBEsol+U search for the lowest filling of the orbitals (6 atoms, 36 k-points, spin-polarised, light settings): 19 s on 4 vCPUs (Intel Xeon).", "Together these used 53 vCPU-minutes."]}}